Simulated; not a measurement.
{"formula": "V2O5", "space_group": "Cmcm", "property": "Seebeck coefficient against doping and temperature", "of": {"carriers": "holes"}, "method": {"name": "Boltzmann equation at a constant relaxation time, on HSE06's bands with spin–orbit coupling, as our own script fitted them to its levels and r²SCAN's", "program": "The DFT code and BoltzTraP2 26.3.1", "known_error": "In our only tests with gaps over 1 eV in r²SCAN, on three oxides and TiCoSb, whose gaps reach 2.2 eV, it fell short of all 14 measured coefficients, typically by a third. Our checks add no k-points between the lines that a note describes, so a value can occasionally be off by several times what they show, above all where many bands cross near an edge, as in a supercell."}, "notes": ["Each mass is that of one parabolic band with as many holes and the same conductivity or Seebeck coefficient.", "The values without an axis are for grains of all orientations side by side.", "While one sign of carrier conducts, the coefficient depends on how the relaxation time changes with energy, and not on its length. The second set of values has scattering in proportion to the density of states, which in doped crystals missed measurements by more, nearly always falling short, and sometimes had the wrong sign.", "Doping only moves the Fermi level in the static crystal's bands, which is crude at 10²¹ per cm³. Phonon drag and polarons are left out, and whether the crystal can be so doped or so heated isn't calculated.", "The remaining notes are on the crystal's structure and ground state.", "In our tests on thirteen oxides of pentavalent V, the gap in r²SCAN was from 13% narrower than the measured one to 30% wider, and more often wider."], "caution": "Some of these results are doubtful; see the notes after them.", "structure": {"cell": {"a": 3.529, "b": 9.737, "c": 11.371}, "sites": [["V", "8f", 0, 0.2031, 0.1047], ["O", "4c", 0, 0.2706, 0.25], ["O", "8f", 0, 0.0433, 0.1197], ["O", "8f", 0, 0.2506, 0.5682]], "relaxed_in": "r²SCAN+rVV10", "starting_structure": "a calculated one from the Alexandria database"}, "values": {"net_doping_per_cm3": [1e+18, 1e+19, 1e+20, 1e+21], "seebeck_coefficient_microvolt_per_K": {"300 K": [798, 599, 401, 207], "600 K": [847, 648, 450, 250], "900 K": [871, 673, 474, 275]}, "seebeck_coefficient_with_scattering_by_density_of_states_microvolt_per_K": {"300 K": [765, 567, 371, 195], "600 K": [856, 657, 459, 264], "900 K": [881, 682, 484, 285]}, "seebeck_coefficient_by_axis_microvolt_per_K": {"a": {"300 K": [802, 603, 406, 216], "600 K": [862, 663, 465, 266], "900 K": [882, 684, 485, 285]}, "b": {"300 K": [741, 542, 344, 145], "600 K": [799, 600, 402, 204], "900 K": [858, 660, 462, 268]}, "c": {"300 K": [null, null, null, null], "600 K": [null, null, null, 235], "900 K": [856, 658, 459, 259]}}, "conductivity_over_relaxation_time_1e18_per_ohm_m_s": {"300 K": [0.0061, 0.061, 0.61, 5.7], "600 K": [0.0049, 0.049, 0.49, 4.8], "900 K": [0.0043, 0.043, 0.43, 4.2]}, "conductivity_over_relaxation_time_by_axis_1e18_per_ohm_m_s": {"a": {"300 K": [0.0089, 0.089, 0.89, 8.3], "600 K": [0.0079, 0.079, 0.79, 7.8], "900 K": [0.0073, 0.073, 0.73, 7.2]}, "b": {"300 K": [0.0016, 0.016, 0.15, 1.3], "600 K": [0.0008, 0.008, 0.079, 0.71], "900 K": [0.0006, 0.006, 0.06, 0.56]}, "c": {"300 K": [null, null, null, null], "600 K": [null, null, null, 5.8], "900 K": [0.0049, 0.049, 0.49, 4.7]}}, "fermi_level_below_the_valence_band_top_eV": {"300 K": [-0.18, -0.12, -0.06, 0.01], "600 K": [-0.41, -0.29, -0.17, -0.05], "900 K": [-0.65, -0.47, -0.29, -0.11]}, "conductivity_mass_in_electron_masses": {"300 K": [4.6, 4.6, 4.6, 4.9], "600 K": [5.7, 5.7, 5.7, 5.9], "900 K": [6.6, 6.6, 6.6, 6.8]}, "seebeck_mass_in_electron_masses": {"300 K": [11, 11, 11, 10], "600 K": [7.7, 7.7, 7.7, 7.3], "900 K": [6.2, 6.2, 6.2, 6.0]}, "highest_power_factor_over_relaxation_time_1e10_W_per_m_K2_s": {"300 K": 25, "600 K": 30, "900 K": 31}, "doping_at_that_power_factor_per_cm3": {"300 K": 1e+21, "600 K": 1e+21, "900 K": 1e+21}, "seebeck_coefficient_at_that_power_factor_microvolt_per_K": {"300 K": 207, "600 K": 250, "900 K": 275}, "gap_of_these_bands_eV": 3.7}, "ground_state": {"method": "r²SCAN+rVV10", "program": "dft", "energy_above_hull_meV_per_atom": 58, "magnetic_order": "none"}, "notes_on_the_results": {"notes": ["The bands are r²SCAN's, corrected by a fit to HSE06's own levels at 41 k-points. Near the edges the fit misses a point that is left out of it by about 8 meV, on average.", "The bands have a gap of 3.70 eV, against a gap of 2.49 eV in r²SCAN with spin–orbit coupling.", "Within 0.3 eV of their top, the valence bands have maxima at a point near k = (0.34, 0.99, 0.28) (2 valleys), at a point near k = (0.35, 1, 0.5) (2 valleys, 0.04 eV lower), at a point near k = (0.24, 0.24, 0) (4 valleys, 0.25 eV lower) and at a point near k = (0.42, 0.12, 0) (2 valleys, 0.29 eV lower). Here k is in the reciprocal axes of the conventional cell. Valleys with a barrier of under 15 meV between them count as one. Where two bands cross, the interpolation can make the crossing look like a valley.", "The sums count the calculated bands' states within 1.2 eV of the band edges, with BoltzTraP2's limit on the Fermi function's argument (fd._FD_XMAX) set to 60. For the second set, our script finds the mean squared velocity at each energy in bins of 0.005 meV, on up to eight randomly shifted k-meshes.", "BoltzTraP2 interpolated the bands from 936 k-points that symmetry leaves distinct, and misses further points near the edges by about 1 meV. The crystal's lattice planes lie up to 11.4 Å apart, so each k-point near a band edge was put on a line of 16 across the zone, at right angles to those planes. As a check, the sums were repeated with lines of half as many, and with a Fourier series that is smoother from one line to the next, each time with other random shifts. That changes the given tables of Seebeck coefficients and conductivities by 5% or less, with a coefficient's size taken as at least 86 μV/K and at most 500. Any that it changes by over 5%, or doesn't give, is null, as is an axis's coefficient wherever its conductivity is. So is any mass or power factor that rests on one, or itself changes by over 10%, or whose best doping isn't settled.", "The highest power factor is sought among the dopings of 10¹⁷ to 10²¹ per cm³ that give the coefficient the carriers' own sign, and leave the Fermi level within 0.5 eV of the gap. At 300, 600 and 900 K it is still rising at one of those limits.", "The remaining notes are on the crystal's structure and ground state.", "The crystal lies 58 meV per atom above another structure of this formula, one from our own calculations in space group P4/n.", "Another structure of this formula, a measured one (COD 2020756) in space group Pmmn, lies 44 meV per atom below the crystal."]}, "run_times": {"this_property": ["r²SCAN single point, 2 runs (14 atoms): 4 s (48 k-points) and 14 s (192 k-points) on 4 vCPUs (AMD EPYC).", "r²SCAN single point with band energies, 4 runs (14 atoms, 48 k-points): from 6 s (bands at 10 k-points) to 15 s (bands at 77 k-points) on 4 vCPUs (AMD EPYC), summing to 40 s.", "r²SCAN+SOC single point with band energies, 5 runs (14 atoms, 48 k-points): from 10 s (bands at 7 k-points) to 25 s (bands at 97 k-points) on 16 vCPUs (AMD EPYC), summing to 90 s.", "Gaussian-process model of a hybrid's correction to the bands, 3 runs: 2 s each on 4 vCPUs (AMD EPYC), summing to 6 s.", "HSE06+SOC single point with band energies, 2 runs (14 atoms, 24 k-points, light settings): 68 s (bands at 12 k-points) and 84 s (bands at 18 k-points) on 16 vCPUs (AMD EPYC).", "r²SCAN+SOC single point with band energies, 6 runs (14 atoms, 48 k-points): from 55 s (bands at 124 k-points) to 86 s (bands at 123 k-points) on 16 vCPUs (Intel Xeon), summing to 6.7 min.", "BoltzTraP2, band interpolation and Boltzmann transport, 3 runs (14 atoms, 13 bands): from 29 s (520 irreducible k-points) to 43 s (936 irreducible k-points) on 4 vCPUs (Intel Xeon), summing to 1.9 min.", "BoltzTraP2, band interpolation and search for valleys (14 atoms, 13 bands, 199 irreducible k-points): 3 s on 4 vCPUs (Intel Xeon).", "Together these used 3.1 vCPU-hours."]}}